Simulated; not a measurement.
{"formula": "Y4PdSn8", "space_group": "Pmm2", "property": "plasma frequency and Fermi velocity", "method": {"name": "r²SCAN", "program": "The DFT code and BoltzTraP2 26.3.1", "known_error": "In our tests on 28 metals, its plasma frequencies missed the measured ones by 13% in the median and were mostly too high, most of all in the magnets Fe and FeSn, at 1.7 and 2.6 times the measured."}, "notes": ["BoltzTraP2 interpolated the bands from 792 irreducible k-points. The sums over the Fermi surface are at 300 K, without spin–orbit coupling. The plasma frequency is Drude's, unscreened. All electrons are taken to have one mean free path λ, which isn't calculated. Correlations that make electrons heavier are left out."], "values": {"plasma_frequency_eV": 3.79, "rms_fermi_velocity_1e5_m_per_s": 6.61, "resistivity_times_mean_free_path_1e-16_ohm_m2": 24.1, "lowest_plasma_frequency_eV": 2.16, "highest_plasma_frequency_eV": 4.66, "resistivity_times_mean_free_path_along_best_axis_1e-16_ohm_m2": 16.5, "resistivity_times_mean_free_path_along_worst_axis_1e-16_ohm_m2": 57.2}, "structure": {"cell": {"a": 4.352, "b": 4.39, "c": 17.416}, "sites": [["Y", "1a", 0, 0, 0], ["Y", "1b", 0, 0.5, 0.4837], ["Y", "1c", 0.5, 0, 0.1983], ["Y", "1d", 0.5, 0.5, 0.6986], ["Pd", "1a", 0, 0, 0.7744], ["Sn", "1a", 0, 0, 0.3432], ["Sn", "1a", 0, 0, 0.6274], ["Sn", "1b", 0, 0.5, 0.1609], ["Sn", "1b", 0, 0.5, 0.862], ["Sn", "1c", 0.5, 0, 0.5178], ["Sn", "1c", 0.5, 0, 0.8635], ["Sn", "1d", 0.5, 0.5, 0.047], ["Sn", "1d", 0.5, 0.5, 0.3374]], "relaxed_in": "r²SCAN", "starting_structure": "a calculated one from the Alexandria database"}, "ground_state": {"method": "r²SCAN", "program": "dft", "energy_above_hull_meV_per_atom": 26, "magnetic_order": "none"}, "notes_on_the_results": {"notes": ["The plasma frequency is 4.66 eV along a, 4.09 along b and 2.16 along c, with a root mean square of 3.79. On their own k-mesh, these sums have 0.32 states per eV and atom at the Fermi level.", "The resistivity times λ is 16.5 × 10⁻¹⁶ Ω m² along a, 21.6 along b and 57.2 along c, with a harmonic mean of 24.1."]}, "run_times": {"this_property": ["r²SCAN single point with band energies, 7 runs (13 atoms, 160 k-points): from 23 s (bands at 56 k-points) to 80 s (bands at 792 k-points) on 16 vCPUs (AMD EPYC), summing to 6.1 min.", "BoltzTraP2, band interpolation and Boltzmann transport, 4 runs (13 atoms): from 3 s (6 bands, 56 irreducible k-points) to 7 s (7 bands, 792 irreducible k-points) on 4 vCPUs (AMD EPYC), summing to 17 s.", "Together these used 98 vCPU-minutes."]}}